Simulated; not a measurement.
{"property": "core-level binding energies and their shifts (XPS)", "surface": "bare amorphous InGaZnO₄", "species": "C4F6 (hexafluorobutadiene), adsorbed whole. 2 of its C are each bonded to 1 O of the surface; 1 of its C is bonded to 1 Zn of the surface; 1 of its C is bonded to 1 Ga of the surface. Within the slab 1 Zn–O and 1 Ga–O bonds opened.", "structure_from": "r²SCAN+rVV10 in our DFT code relaxed it, after a search with a learned potential. It's the lowest structure found in which the adsorbate stays whole, and its reactions, which may lead lower, weren't searched for. In that functional it lies at -3.27 eV from the clean slab and the free adsorbate.", "series": ["Core levels after adsorption of the fluorocarbons on bare amorphous InGaZnO₄, changing the carbon frame"], "slab": "The slab was cut from a glass that the learned potential PET-MAD-S 1.6 quenched from the melt, and that r²SCAN+rVV10 relaxed to zero stress. Its lower part is held, and carries three split water molecules. That potential placed the water, and annealed the slab, and r²SCAN+rVV10 then chose among several forms. Here its cell has 51 O, 12 Zn, 12 In, 12 Ga, 6 H, 6 F and 4 C in all, on 1.16 nm², which makes 0.86 of the added species per nm². This is one patch of 1.2 nm² of one glass, whose sites differ from each other and from other patches'.", "definition": "A binding energy is the energy that takes one electron out of that atom's core shell, with the other electrons relaxed and the nuclei held, as in the main line of an X-ray photoelectron spectrum (XPS). It counts from the clean face's vacuum level, with the substrate's own lines held where they are on the clean face, as spectra are aligned in practice. A measured spectrum counts from the sample's Fermi level, and so lies several eV lower, so it's the distances between the lines here, the substrate's included, that compare with one. A shift is this line less the other, so that a positive one is a higher binding energy. Its initial-state part is the change in the depth of the shell's Kohn–Sham level without a hole, and its final-state part is the rest, which is negative where the hole is better screened. Satellites, multiplets and vibrations are left out.", "method": "Plane-wave PAW DFT in VASP 6.6.1, in r²SCAN, HSE06 and PBEsol, all on that one structure, with a cutoff of 450 eV, real-space projectors, Gaussian smearing of 0.05 eV, the Γ point, and the Coulomb kernel cut off across the vacuum. The PAW files are O, Zn, In_d, Ga_d, H, F and C. Each energy is the difference of two self-consistent total energies, with and without the hole (ΔSCF). The hole is spherical and has no spin, and the rest of the core is frozen. The runs have no spin. The electron leaves the slab. Our own classical correction turns the thin slab, with a hole in every cell, into a thick solid with one hole. It treats the hole as a charge in a layered dielectric (after Komsa and Pasquarello, Phys. Rev. Lett. 110, 095505, 2013), whose permittivity is the slab's own answer to a field in r²SCAN. With a hole the bands' fillings are held, with few or no empty bands, so VASP's warnings of too few bands and of their order are expected. The energy is minimised until a step gains under 3 meV, or for at most 16 steps (twice, if those still gain over 30), in PBEsol from the ground state's orbitals, and then in each other functional from the last one's. That aims at the state which grows out of the ground state, though where the hole pulls an empty level down, electrons can drift into it. Charges are Bader's, from critic2, and count the hole's own. They're only a rough guide to a shift, since a hole makes its atom's basin swell, and the border between two atoms of one element moves easily. So a species' gain of Bader electrons overstates what the hole draws from the slab, most of all where its atom is bonded to the surface. A bond here is a distance within about 0.4 Å of the sum of two covalent radii.", "scale": "The calculation gives only differences, so each functional is made to match one measured line of each element, which no shift depends on: C 1s at 290.84 eV in CH4 gas (as given by Wang and Chong, 2025); F 1s at 694.31 eV in HF gas (as given by Beach, 1985); Zn 2p3/2 at 1021.8 eV from the Fermi level in zinc (as given by the X-Ray Data Booklet), with HSE06 made to match r²SCAN on ZnMe2 gas instead; O 1s at 539.9 eV in H2O gas (as given by Ozaki et al., 2016); Ga 2p3/2 at 1116.4 eV from the Fermi level in gallium (as given by the X-Ray Data Booklet), with HSE06 made to match r²SCAN on GaMe3 gas instead; In 3d5/2 at 443.9 eV from the Fermi level in indium (as given by the X-Ray Data Booklet), with HSE06 made to match r²SCAN on InMe3 gas instead. ", "known_errors": "Our lab check was on OH, water and small molecules on oxides, half of them on TiO₂. r²SCAN missed 14 measured shifts between two lines of one element in one sample by 0.30 eV on average, or 11% of their mean size (HSE06 by 0.31 eV and PBEsol by 0.29 eV), and by 1.1 at most, and had the right sign in 14 of the 14 of 0.2 eV or more. It missed 4 distances between lines of unlike elements by 0.34 eV on average, or 0.16% (HSE06 by 0.26 eV and PBEsol by 0.53 eV), and by 0.5 at most. That met our own marks. It had no case like this one, with such a species on this sort of substrate, so these values' errors may be larger. The scale of Zn, Ga and In is set in a metallic crystal, and carries over to other materials less well. On such scales r²SCAN's binding energies of gases were off from measurements by -0.1 to +0.1 eV for Sn, -1.2 to -0.3 eV for Ti, -1.1 to -0.3 eV for Cr, +0.3 to +0.4 eV for Fe and +0.2 to +0.9 eV for Co (at most 0.3%), and no other element was tested. A distance between such a line and another element's has that error too, and shifts between like compounds should be surer. On the molecules by which we chose the PAW files, r²SCAN's shifts differed on average from those of all-electron PySCF, whose whole core relaxes, by 0.05 eV for C (1%; 10 molecules; 0.03 eV in the final-state part alone), 0.03 eV for F (3%; 8 molecules; 0.01 eV in the final-state part alone), 0.14 eV for Zn (6%; 3 molecules; 0.29 eV in the final-state part alone), 0.03 eV for O (2%; 8 molecules; 0.05 eV in the final-state part alone), 0.04 eV for Ga (2%; 4 molecules; 0.29 eV in the final-state part alone) and 0.04 eV for In (2%; 3 molecules; 0.08 eV in the final-state part alone). In tests on a few insulators and semiconductors, a line moved by 0.03 eV on average and 0.16 at most with the holes twice as far apart, at the same coverage (21 holes, in PBEsol); by 0.03 eV on average and 0.10 at most with a thicker slab (9 holes, in PBEsol); by 0.01 eV on average and 0.08 at most with a finer k-mesh (15 holes, in PBEsol); by 0.03 eV on average and 0.13 at most with a cutoff of 600 eV and exact projectors (9 holes, in r²SCAN). Between our thin slabs of one compound, the distance of the substrate's own lines from each other varies by up to about 0.4 eV (0.7 in SrTiO₃). No shift of a surface species from a free molecule was checked against measurements, and such a one also has the error of the face's vacuum level. The lines are for this coverage, and include the field of the species in the other cells. In three PBEsol tests outside metals, a quarter of the coverage moved a line by 0.14 to 0.37 eV, or 14 to 27% of the species' change to the vacuum level. A line also depends on its structure: bonds 0.02 Å shorter moved one molecule's Hf 4f by 0.22 eV.", "substrate": {"about": "Its own lines are of a hole on one atom near the clean slab's middle, which is only 5 Å under its outermost atoms, moved by their initial-state shifts to the mean of that element's atoms there.", "binding_energy_eV": {"In 3d5/2": {"r²SCAN": 450.38, "HSE06": 450.5, "PBEsol": 450.19}, "Ga 2p3/2": {"r²SCAN": 1123.01, "HSE06": 1123.15, "PBEsol": 1122.76}, "Zn 2p3/2": {"r²SCAN": 1027.16, "HSE06": 1027.3, "PBEsol": 1027.0}, "O 1s": {"r²SCAN": 536.04, "HSE06": 536.05, "PBEsol": 536.09}}, "standard_deviation_of_those_atoms'_levels_in_r²SCAN_eV": {"In": 0.25, "Ga": 0.2, "Zn": 0.23, "O": 0.27}, "electronic_permittivity_in_the_slab's_middle_in_r²SCAN": 4.2, "change_of_the_vacuum_level_from_the_clean_face's_in_r²SCAN_eV": 0.51}, "lines": [{"line": "C 1s", "atom": "C1", "which_is": "C in C4F6, bonded to F and 2 C, and to Zn of the surface", "atoms_like_it_with_itself": 1, "bond_lengths_ang": {"F": [1.48], "C": [1.51, 1.52], "surface Zn": [1.99]}, "height_over_the_clean_face's_outermost_heavy_atom_ang": -1.1, "binding_energy_eV": {"r²SCAN": 292.03, "HSE06": 292.23, "PBEsol": 292.06}, "shifts": [{"from": "free C4F6's C bonded to 2 C and F", "eV": {"r²SCAN": -2.14, "HSE06": -2.1, "PBEsol": -2.03}, "initial-state_part_in_r²SCAN_eV": -0.25, "final-state_part_in_r²SCAN_eV": -1.89}], "in_r²SCAN": {"bader_charge_without_and_with_the_hole_e": [0.2, -0.51], "species'_gain_of_bader_electrons_with_the_hole": 0.54, "correction_for_the_hole's_images_already_included_eV": 2.63}}, {"line": "F 1s", "atom": "F2", "which_is": "F in C4F6, bonded to C", "atoms_like_it_with_itself": 1, "bond_lengths_ang": {"C": [1.39]}, "height_over_the_clean_face's_outermost_heavy_atom_ang": 0.8, "binding_energy_eV": {"r²SCAN": 691.46, "HSE06": 691.46, "PBEsol": 691.46}, "shifts": [{"from": "free C4F6's F bonded to C (the one at 693.71 eV in r²SCAN, 1.35 Å from its heavy neighbour)", "eV": {"r²SCAN": -2.26, "HSE06": -2.31, "PBEsol": -2.24}, "initial-state_part_in_r²SCAN_eV": -0.79, "final-state_part_in_r²SCAN_eV": -1.47}], "in_r²SCAN": {"bader_charge_without_and_with_the_hole_e": [-0.65, 0.06], "species'_gain_of_bader_electrons_with_the_hole": 0.38, "correction_for_the_hole's_images_already_included_eV": 2.83}}, {"line": "F 1s", "atom": "F3", "which_is": "F in C4F6, bonded to C", "atoms_like_it_with_itself": 5, "bond_lengths_ang": {"C": [1.35]}, "height_over_the_clean_face's_outermost_heavy_atom_ang": 1.0, "binding_energy_eV": {"r²SCAN": 692.49, "HSE06": 692.51, "PBEsol": 692.44}, "shifts": [{"from": "free C4F6's F bonded to C (the mean of 5 such atoms, at 694.56 eV in r²SCAN, which lie from 693.71 to 694.79)", "eV": {"r²SCAN": -2.07, "HSE06": -2.1, "PBEsol": -2.1}, "initial-state_part_in_r²SCAN_eV": -0.91, "final-state_part_in_r²SCAN_eV": -1.16}], "in_r²SCAN": {"bader_charge_without_and_with_the_hole_e": [-0.65, 0.07], "species'_gain_of_bader_electrons_with_the_hole": 0.36, "range_of_the_like_atoms'_initial-state_shifts_from_this_one_eV": [-0.27, 0.31], "correction_for_the_hole's_images_already_included_eV": 2.86}}, {"line": "C 1s", "atom": "C4", "which_is": "C in C4F6, bonded to F and 2 C, and to Ga of the surface", "atoms_like_it_with_itself": 1, "bond_lengths_ang": {"F": [1.39], "C": [1.51, 1.54], "surface Ga": [2.01]}, "height_over_the_clean_face's_outermost_heavy_atom_ang": -0.5, "binding_energy_eV": {"r²SCAN": 292.09, "HSE06": 292.25, "PBEsol": 292.13}, "shifts": [{"from": "free C4F6's C bonded to 2 C and F", "eV": {"r²SCAN": -2.08, "HSE06": -2.08, "PBEsol": -1.97}, "initial-state_part_in_r²SCAN_eV": -0.18, "final-state_part_in_r²SCAN_eV": -1.9}], "in_r²SCAN": {"bader_charge_without_and_with_the_hole_e": [0.33, -0.45], "species'_gain_of_bader_electrons_with_the_hole": 0.57, "correction_for_the_hole's_images_already_included_eV": 2.67}}, {"line": "C 1s", "atom": "C5", "which_is": "C in C4F6, bonded to 2 F and C, and to O of the surface", "atoms_like_it_with_itself": 2, "bond_lengths_ang": {"F": [1.34, 1.45], "C": [1.54], "surface O": [1.32]}, "height_over_the_clean_face's_outermost_heavy_atom_ang": -0.3, "binding_energy_eV": {"r²SCAN": 296.23, "HSE06": 296.5, "PBEsol": 296.01}, "shifts": [{"from": "free C4F6's C bonded to 2 F and C", "eV": {"r²SCAN": 0.13, "HSE06": 0.23, "PBEsol": 0.05}, "initial-state_part_in_r²SCAN_eV": 0.92, "final-state_part_in_r²SCAN_eV": -0.79}], "in_r²SCAN": {"bader_charge_without_and_with_the_hole_e": [1.8, 0.72], "species'_gain_of_bader_electrons_with_the_hole": 0.91, "range_of_the_like_atoms'_initial-state_shifts_from_this_one_eV": [0.0, 0.32], "correction_for_the_hole's_images_already_included_eV": 2.74}}, {"line": "Zn 2p3/2", "atom": "Zn6", "which_is": "surface Zn bonded to 2 O, and to C of the species", "atoms_like_it_with_itself": 1, "bond_lengths_ang": {"O": [1.88, 1.94], "species C": [1.99]}, "height_over_the_clean_face's_outermost_heavy_atom_ang": -2.9, "binding_energy_eV": {"r²SCAN": 1027.63, "HSE06": 1027.75, "PBEsol": 1027.44}, "shifts": [{"from": "the substrate's own line", "eV": {"r²SCAN": 0.47, "HSE06": 0.45, "PBEsol": 0.45}, "initial-state_part_in_r²SCAN_eV": 0.82, "final-state_part_in_r²SCAN_eV": -0.35}], "in_r²SCAN": {"bader_charge_without_and_with_the_hole_e": [1.11, 1.67], "correction_for_the_hole's_images_already_included_eV": 2.48}}, {"line": "O 1s", "atom": "O7", "which_is": "surface O bonded to 2 Zn, and to C of the species", "atoms_like_it_with_itself": 1, "bond_lengths_ang": {"Zn": [1.9, 1.96], "species C": [1.36]}, "height_over_the_clean_face's_outermost_heavy_atom_ang": -0.8, "binding_energy_eV": {"r²SCAN": 538.43, "HSE06": 538.47, "PBEsol": 538.45}, "shifts": [{"from": "the substrate's own line", "eV": {"r²SCAN": 2.39, "HSE06": 2.43, "PBEsol": 2.36}, "initial-state_part_in_r²SCAN_eV": 1.36, "final-state_part_in_r²SCAN_eV": 1.03}], "in_r²SCAN": {"bader_charge_without_and_with_the_hole_e": [-1.22, -0.73], "correction_for_the_hole's_images_already_included_eV": 2.66}}, {"line": "Ga 2p3/2", "atom": "Ga8", "which_is": "surface Ga bonded to 3 O, and to C of the species", "atoms_like_it_with_itself": 1, "bond_lengths_ang": {"O": [1.82, 1.86, 1.91], "species C": [2.01]}, "height_over_the_clean_face's_outermost_heavy_atom_ang": -1.9, "binding_energy_eV": {"r²SCAN": 1122.87, "HSE06": 1122.98, "PBEsol": 1122.65}, "shifts": [{"from": "the substrate's own line", "eV": {"r²SCAN": -0.14, "HSE06": -0.18, "PBEsol": -0.11}, "initial-state_part_in_r²SCAN_eV": -0.07, "final-state_part_in_r²SCAN_eV": -0.07}], "in_r²SCAN": {"bader_charge_without_and_with_the_hole_e": [1.66, 1.99], "correction_for_the_hole's_images_already_included_eV": 2.53}}, {"line": "O 1s", "atom": "O9", "which_is": "surface O bonded to Ga, and to C of the species", "atoms_like_it_with_itself": 1, "bond_lengths_ang": {"Ga": [1.83], "species C": [1.32]}, "height_over_the_clean_face's_outermost_heavy_atom_ang": 0.1, "binding_energy_eV": {"r²SCAN": 537.84, "HSE06": 537.85, "PBEsol": 537.83}, "shifts": [{"from": "the substrate's own line", "eV": {"r²SCAN": 1.8, "HSE06": 1.8, "PBEsol": 1.75}, "initial-state_part_in_r²SCAN_eV": 0.45, "final-state_part_in_r²SCAN_eV": 1.35}], "in_r²SCAN": {"bader_charge_without_and_with_the_hole_e": [-1.23, -0.69], "correction_for_the_hole's_images_already_included_eV": 2.74}}], "agreement_of_the_functionals": {"shifts_whose_sign_they_agree_on": 8, "shifts_whose_sign_they_disagree_on": 0, "other_shifts_within_0.1_eV_of_zero_in_one_or_more": 1, "their_mean_span": "0.08 eV, or 5% of the shifts' mean size"}, "clean_face's_top_atoms'_binding_energies_in_r²SCAN_eV": ["Ga bonded to 4 O, 2.5 Å deep: 1122.68", "Ga bonded to 4 O, 1.2 Å deep: 1123.17", "Zn bonded to 3 O, 3.0 Å deep: 1027.48", "Zn bonded to 3 O, 1.9 Å deep: 1028.13", "O bonded to Ga and In, 0.0 Å deep: 535.19", "O bonded to 2 Ga and Zn, 3.1 Å deep: 536.43", "O bonded to Zn and 2 Ga, 0.9 Å deep: 537.14", "O bonded to Ga, Zn and In, 2.0 Å deep: 536.06", "O bonded to Ga, Zn and In, 2.1 Å deep: 536.50", "O bonded to 3 Ga, 2.8 Å deep: 535.98", "O bonded to 3 Ga, 1.5 Å deep: 537.15", "O bonded to 2 Ga, 0.4 Å deep: 535.70"], "structure": {"about": "In Å, with z along the outward normal. The atoms with lines are numbered, and the rest of the species and the slab's nearest atoms follow.", "cell_ang": [[10.829, 0.0, 0.0], [0.318, 10.751, 0.0], [0.0, 0.0, 23.0]], "atoms": ["C1 0.00 0.00 0.00", "F2 1.52 0.32 1.84", "F3 -1.20 -0.03 2.10", "C4 1.35 -0.29 0.60", "C5 1.68 -1.78 0.80", "Zn6 -0.01 -0.69 -1.87", "O7 -2.31 0.49 0.25", "Ga8 2.56 0.39 -0.84", "O9 2.93 -2.06 1.15", "F 0.82 -2.34 1.68", "F 1.39 -2.41 -0.47", "F 0.01 1.47 -0.18", "C -1.28 -0.24 0.77", "F -1.61 -1.59 0.63", "O 3.29 2.03 -1.11", "Ga 4.23 -2.15 -0.12", "O 1.73 -0.06 -2.45", "O -0.88 -1.40 -3.38", "Zn -3.94 -0.41 -0.16", "O 3.95 -0.83 -1.34", "Zn -2.00 1.79 -1.18", "O -4.36 0.90 -1.46", "Ga 3.08 -1.12 -3.15", "O -1.44 1.64 -3.01", "O 0.19 -4.08 -2.70", "Zn -1.64 0.29 -4.33", "O 4.79 -3.84 -0.58", "Zn 5.14 2.19 -0.95", "Zn 0.32 -1.54 -4.92", "O -4.80 -1.90 0.41", "Ga 0.59 -5.36 -1.44", "O 3.13 -2.98 -3.11", "O 0.22 -6.96 -2.42", "Ga -4.20 -3.61 -0.08", "O -2.90 -3.91 -1.44", "O -0.18 -5.33 0.15", "O -2.37 3.63 -1.22", "In -1.75 -3.36 -3.06"]}, "run_times": ["the ground state of a slab in VASP, in PBEsol and then r²SCAN and then HSE06, with its answer to a field (103 atoms): 1,904 s on 16 vCPUs (AMD EPYC).", "a core hole of a slab in VASP, in PBEsol and then r²SCAN and then HSE06, 9 runs (103 atoms): 950 to 1,692 s each on 16 vCPUs (AMD EPYC, Intel Xeon)."]}